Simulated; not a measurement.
{"formula": "Cu6GeWS8", "space_group": "P6_3mc", "property": "relaxed structure and formation energy", "method": {"name": "r²SCAN", "program": "dft", "known_error": "On compounds other than oxides and halides in our tests, it missed measured formation enthalpies by 0.06 eV per atom and volumes by 1.6% on average. Its competing phases and elements may have used any of our builds. Put on one zero, their energies agreed within 0.13 meV per atom in nine of ten, but about one magnetic run in fifty ended in another state."}, "notes": ["A learned potential took the relaxation's first steps, and DFT finished it. No distortion of lower symmetry was looked for, except any that an order of spins or orbitals brings, so the crystal may be unstable against one.", "The values with spin–orbit coupling rest on a further run, with no atom moved. All the others leave it out.", "The hull is built from a list of measured and predicted phases of these elements, in the same method. Most of those were relaxed by a learned potential and then loosely by DFT, which in a few left the potential's cell as it was.", "In our tests the cohesive energies of 22 transition metals missed by 0.4 eV per atom on average, and a compound carries its elements' errors in proportion.", "A label such as Cu1 counts that element's sites, in the structure's order.", "Our list of phases has no other structure of this formula, so none was compared.", "r²SCAN puts Cu's and Ag's filled d levels too high, so such a compound's gap is typically 0.6 to 1.1 eV too narrow, and can close."], "caution": "Some of these results are doubtful; see the notes after them.", "structure": {"cell": {"a": 7.516, "c": 12.354}, "sites": [["Cu", "6c", 0.1615, 0.8385, 0], ["Cu", "6c", 0.4968, 0.5032, 0.2487], ["Ge", "2a", 0, 0, 0.2471], ["W", "2b", "1/3", "2/3", 0.8762], ["S", "2a", 0, 0, 0.429], ["S", "2b", "1/3", "2/3", 0.6938], ["S", "6c", 0.164, 0.836, 0.1851], ["S", "6c", 0.4969, 0.5031, 0.9363]], "relaxed_in": "r²SCAN", "before_relaxation": {"source": "a measured one from the Crystallography Open Database", "space_group": "P6_3mc", "cell": {"a": 7.524, "c": 12.39}, "sites": [["Cu", "6c", 0.1598, 0.8402, 0], ["Cu", "6c", 0.4956, 0.5044, 0.2487], ["Ge", "2a", 0, 0, 0.2464], ["W", "2b", "1/3", "2/3", 0.8761], ["S", "2a", 0, 0, 0.4262], ["S", "2b", "1/3", "2/3", 0.6953], ["S", "6c", 0.1619, 0.8381, 0.1855], ["S", "6c", 0.4968, 0.5032, 0.937]]}}, "values": {"formation_energy_eV_per_atom": -0.485, "energy_above_hull_meV_per_atom": 0, "cohesive_energy_eV_per_atom": 4.16, "band_gap_eV": 1.19, "density_g_per_cm3": 4.91, "volume_Å3_per_atom": 18.89, "magnetic_order": "none", "formation_energy_with_spin_orbit_eV_per_atom": -0.481, "band_gap_with_spin_orbit_eV": 1.15, "dimensions_of_bonding": 3, "is_polar": true, "nearest_neighbours_Å": {"Ge–S": 2.25, "W–S": 2.25, "Cu–S": 2.28}, "neighbours": {"Cu1 and Cu2": "4 S at 2.28 to 2.32 Å and 1 W at 2.71 Å [CuS₄ tetrahedron, angles 105 to 113°]", "Ge": "4 S (1 at 2.25 and 3 at 2.27 Å) [GeS₄ tetrahedron]", "W": "4 S at 2.25 Å and 6 Cu at 2.71 Å [WS₄ tetrahedron]", "S1 and S3": "1 Ge at 2.25 to 2.27 Å and 3 Cu at 2.28 to 2.31 Å", "S2 and S4": "1 W at 2.25 Å and 3 Cu at 2.31 to 2.32 Å"}, "shortest_distances_of_other_pairs_Å": {"Cu–Cu": 3.64, "Cu–Ge": 3.71}, "lowest_mixture_of_other_formulas": [{"formula": "Cu13Ge3WS16", "space_group": "P-43n", "share_of_atoms": 0.344, "formation_energy_eV_per_atom": -0.44}, {"formula": "Cu14Ge3S16", "space_group": "P-43n", "share_of_atoms": 0.344, "formation_energy_eV_per_atom": -0.389, "structure_is_by_analogy": true}, {"formula": "Cu3S2", "space_group": "P-42_1m", "share_of_atoms": 0.156, "formation_energy_eV_per_atom": -0.267, "structure_is_by_analogy": true}, {"formula": "WS2", "space_group": "P6_3/mmc", "share_of_atoms": 0.156, "formation_energy_eV_per_atom": -0.907, "structure_is_from": "the Materials Project"}], "energy_above_that_mixture_meV_per_atom": -17}, "measured": ["Measured at an unlisted temperature: a = 7.524 Å and c = 12.390 Å (Putz et al., The Canadian Mineralogist, 2006; COD 9010611). The relaxed volume is 0.5% smaller. In the measured cell, the relaxed fractional coordinates put every atom within 0.04 Å of its measured place.", "Measured: density 4.892 g/cm³ (catamarcaite, hexagonal, calculated from X-ray cell).", "Measured: volume 18.98 Å³/atom (diffraction)."], "notes_on_the_results": {"notes": ["Through its 4 S, each Cu shares an edge with 1 W, and corners with 8 Cu (Cu–S–Cu 106 to 113°) and 2 Ge. Through its 4 S, Ge shares corners with 12 Cu. Through its 4 S, W shares edges with 6 Cu.", "The formation energy is relative to fcc Cu, diamond Ge, bcc W and orthorhombic S₈.", "The relaxed crystal is itself among the listed phases, one from the Materials Project, and the Materials Project or the COD lists a sample in its space group.", "No moments survive from a start with parallel spins.", "Whether the band gap is direct is left open, since the calculated cell is nearly 4 copies of a smaller one, whose bands it folds together."]}, "run_times": {"relaxation_and_ground_state": ["The learned potential PET-MAD, first guess at the structure, which DFT may not use (32 atoms): 9 s on 4 vCPUs (AMD EPYC).", "r²SCAN single point, 3 runs (32 atoms): from 46 s (18 k-points) to 73 s (18 k-points, spin-polarised) on 4 vCPUs (AMD EPYC), summing to 3.0 min.", "r²SCAN relaxation (32 atoms, 18 k-points, 5 steps): 22 s on 16 vCPUs (AMD EPYC).", "r²SCAN single point with band energies (32 atoms, 18 k-points, bands at 21 k-points): 25 s on 16 vCPUs (AMD EPYC).", "r²SCAN single point with band energies (32 atoms, 18 k-points, bands at 3 k-points): 36 s on 4 vCPUs (AMD EPYC).", "r²SCAN+SOC single point with band energies (32 atoms, 18 k-points, bands at 8 k-points): 48 s on 16 vCPUs (AMD EPYC).", "Together these used 41 vCPU-minutes."]}}